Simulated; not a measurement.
{"formula": "Mn3O4", "space_group": "I4_1/amd", "property": "how the gap and the moments change with volume and pressure", "method": {"name": "a calculation under pressure, starting from the crystal as relaxed in revPBE", "program": "our DFT code", "run_in": "revPBE", "as_run": ["Our DFT code calculated the response to pressure, in revPBE."], "in_general": "The crystal is held at 2% less and more volume, or 1% if its gap is narrow, with its shape and atoms relaxed, in the ground state's own method and magnetic order. The gap is that method's own, and not a hybrid's. No slope counts where the two sides differ widely, as when another band edge or spin state takes over. Our DFT code or VASP gives each cell's forces, stress, moments and levels. Our DFT code relaxes the atoms, and our own scripts do so for VASP, whose stress they correct for its cutoff. They also choose the cells and take differences."}, "values": {"gap's_slope_with_the_logarithm_of_the_volume_in_eV": 3.39, "gap's_slope_with_pressure_in_meV_per_GPa": -35.5, "least_direct_gap's_slope_with_the_logarithm_of_the_volume_in_eV": 3.45, "growth_of_the_moments_for_1%_more_volume_in_%": 0.21, "bulk_modulus_under_hydrostatic_pressure_in_GPa": 96}, "structure": {"origin_choice": 2, "cell": {"a": 5.787, "c": 9.773}, "sites": [["Mn", "4a", 0, 0.75, 0.125], ["Mn", "8d", 0, 0, 0.5], ["O", "16h", 0, 0.0267, 0.2539]], "relaxed_in": "revPBE", "starting_structure": "a measured one from the Crystallography Open Database"}, "notes_on_the_results": {"notes": ["Our DFT code calculated the response to pressure, in revPBE.", "Under pressure: with 2% less and more volume (steps of 0.02 in ln V), and the shape and atoms relaxed, in the same magnetic order, the pressure changes by +2.06 and −1.76 GPa, which is a bulk modulus of 95.7 GPa. Each 1% of volume changes a by 0.14% and c by 0.71%.", "The revPBE gap changes by −70 meV when squeezed and by +66 meV when stretched, so dE/d ln V is 3.39 eV and dE/dP is −35.5 meV per GPa.", "The least direct gap changes by −71 meV when squeezed and by +67 meV when stretched, so its dE/d ln V is 3.45 eV and its dE/dP is −36.1 meV per GPa.", "The integral of the spin density's size, which is 1.75 μB per atom, changes by −0.45% when squeezed and by +0.39% when stretched, so d ln m/d ln V is 0.21."]}, "run_times": {"this_calculation": ["Our DFT code, revPBE relaxation in a fixed cell, 8 runs (14 atoms, 245 k-points, spin-polarised): from 32 s (1 step) to 3.2 min (5 steps) on 16 vCPUs, summing to 12 min.", "Our DFT code, revPBE single point with band energies, 3 runs (14 atoms, 245 k-points, bands at 78 k-points, spin-polarised): 35 to 86 s each on 16 vCPUs (Intel Xeon), summing to 3.4 min.", "Together these used 4.0 vCPU-hours."]}}